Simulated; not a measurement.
{"formula": "Ti7NbN8", "space_group": "Fm-3m", "property": "lattice thermal conductivity", "of": {"temperature_K": 300}, "method": {"name": "the phonons' Boltzmann equation with three-phonon, four-phonon and isotope scattering but none by electrons, and wave-like tunnelling between branches, on forces from r²SCAN", "program": "The DFT code, phono3py 4.13 and FourPhonon 1.3, with our own scripts for the force constants", "known_error": "In our test on six metals, against the lattice's part in published calculations that have the electrons' scattering, three came within 15% and three were about 2 to 4 times too high, and four carbides and nitrides that we checked for their high values were 4 to 9 times too high."}, "notes": ["The conductivity is the ordered model's. Scattering by disorder is left out, so the disordered alloy's may be several times lower, above all where it mixes unlike masses.", "The conductivity is a mean over directions, for the perfect lattice as it is at 0 K, whether or not that survives to this temperature.", "The force constants were fitted to the forces in 40 randomly displaced supercells, without the long-range forces of Born charges, which need a gap.", "In r²SCAN the crystal has no gap, or one of under 0.1 eV. Heat that electrons carry, which is most of a good metal's, is left out, and so is their scattering of phonons. In our test, InAs, InSb and black phosphorus, whose calculated gaps are under 0.1 eV, came within 13% of their measured conductivities. Cu, TiC and θ-TaN came within 15% of the lattice's part in published calculations that have that scattering, but W was 4 times as high. Al was about 2 to 3.5 times as high as published even without it. TiN, HfN, TaC and NbC, which were checked for their high values, were 4 to 9 times as high as published lattice parts.", "The strongest bonds set the cubic forces' share, which says little of a loosely held atom.", "The carriers' medians are weighted by the heat that each mode carries, and that of the free path needn't be the product of the other two. These medians follow whichever modes still carry the heat, so more scattering can raise them.", "Branches are counted from the lowest at each wavevector.", "The phonons' mesh has 343 wavevectors, and a listed mode's share of the heat is that of all its equivalent wavevectors together. The modes nearest Γ also stand for the longer waves that the mesh misses, so their shares, and those of the lowest frequencies, depend on the mesh. The four-phonon rates are sampled at random, so the lifetime and share of a mode that is scattered mostly that way can be far off.", "Tunnelling between branches is in the conductivity, and is left out of the shares of the heat and of the medians. Tunnelling isn't calculated again for any figure in grains, with one isotope or without four-phonon scattering.", "The grains' walls are taken to scatter every phonon.", "This cell is nearly made up of copies of a smaller one, whose branches it folds together, so tunnelling's share isn't settled. In our test, on structures that a learned potential relaxed and with its forces, practically pure MgO, Si and AlN in cells of 16 to 64 atoms got 11 to 25% less conductivity than in their own cells, and up to 22% of it counted as tunnelling, against under 1%.", "The heat capacity and the diffusivity too are the vibrations' alone.", "The supercells' electrons are smeared by 0.2 eV, which weakens any anomaly that comes from the Fermi surface.", "Wavevectors q are in the reciprocal axes of the conventional cell."], "caution": "Some of these results are doubtful; see the notes after them.", "values": {"conductivity_W_per_m_K": 34, "isotopically_pure_conductivity_W_per_m_K": 36, "conductivity_in_100_nm_grains_W_per_m_K": 14, "lattice_thermal_diffusivity_mm2_per_s": 11, "isochoric_heat_capacity_MJ_per_m3_K": 3.22, "heat_carriers": {"median_free_path_nm": 180, "median_speed_km_per_s": 4.9, "median_lifetime_ps": 40, "percent_of_heat_capacity_that_carries_half_the_heat": 0.54}, "frequency_below_which_heat_is_carried_cm-1": {"50%": 122, "90%": 199}, "percent_of_heat_by_frequency_cm-1": {"0 to 75": 15, "75 to 100": 25, "100 to 125": 14, "125 to 150": 19, "150 to 175": 11, "175 to 200": 7, "200 to 225": 6, "over 225": 3}, "percent_of_heat_by_branch": {"1": 31, "2": 18, "3": 35, "4": 0, "5": 0, "6": 1, "7 to 48": 15}, "modes_that_carry_the_most_heat": [{"branch": 3, "at": "q = (1/7, 1/7, 1/7)", "equivalent_wavevectors": 8, "frequency_cm-1": 88, "speed_km_per_s": 8.9, "lifetime_ps": 69, "percent_of_heat": 18.3}, {"branch": 3, "at": "q = (2/7, 2/7, 0)", "equivalent_wavevectors": 12, "frequency_cm-1": 142, "speed_km_per_s": 7.6, "lifetime_ps": 41, "percent_of_heat": 8.8}, {"branch": 1, "at": "q = (4/7, 2/7, 0)", "equivalent_wavevectors": 24, "frequency_cm-1": 124, "speed_km_per_s": 4.1, "lifetime_ps": 62, "percent_of_heat": 6.4}, {"branch": 1, "at": "q = (2/7, 0, 0)", "equivalent_wavevectors": 6, "frequency_cm-1": 60, "speed_km_per_s": 5.1, "lifetime_ps": 95, "percent_of_heat": 5.9}, {"branch": 2, "at": "q = (2/7, 0, 0)", "equivalent_wavevectors": 6, "frequency_cm-1": 60, "speed_km_per_s": 5.1, "lifetime_ps": 95, "percent_of_heat": 5.9}, {"branch": 3, "at": "q = (3/7, 1/7, 1/7)", "equivalent_wavevectors": 24, "frequency_cm-1": 159, "speed_km_per_s": 5.1, "lifetime_ps": 31, "percent_of_heat": 5.6}, {"branch": 1, "at": "q = (2/7, 2/7, 0)", "equivalent_wavevectors": 12, "frequency_cm-1": 82, "speed_km_per_s": 4.8, "lifetime_ps": 53, "percent_of_heat": 4.7}, {"branch": 1, "at": "q = (3/7, 3/7, 1/7)", "equivalent_wavevectors": 24, "frequency_cm-1": 124, "speed_km_per_s": 4.3, "lifetime_ps": 23, "percent_of_heat": 2.6}], "heat_capacity_weighted_anharmonic_linewidth_percent_of_frequency": 1.2, "cubic_forces_at_classical_thermal_displacements_percent_of_harmonic": 14, "four_phonon_percent_of_heat_carrying_phonons_scattering": 22, "tunnelling_percent_of_conductivity": null}, "structure": {"cell": {"a": 8.515}, "sites": [["Ti", "4a", 0, 0, 0], ["Ti", "24d", 0, 0.25, 0.25], ["Nb", "4b", 0.5, 0.5, 0.5], ["N", "8c", 0.25, 0.25, 0.25], ["N", "24e", 0.2461, 0, 0]], "relaxed_in": "r²SCAN", "starting_structure": "an ordered model of a disordered alloy, made by putting other elements into a structure from the Materials Project or the Crystallography Open Database and relaxing it with the learned potential PET-OMat"}, "ground_state": {"method": "r²SCAN", "program": "dft", "energy_above_hull_meV_per_atom": 27, "magnetic_order": "none"}, "notes_on_the_results": {"notes": ["Its phonons live so long that scattering by electrons, which is left out, may well dominate. So the conductivity may be several times too high, and fall too fast with temperature.", "The conductivity would be 45% higher without four-phonon scattering, and unchanged in the relaxation-time approximation. The rise without four-phonon scattering is more than those collisions' share suggests, partly since it rests on modes with little other scattering, which are sampled coarsely.", "Our own correction for the longest sound waves, which phono3py's mesh samples poorly, gives 17% of the conductivity.", "A separate calculation of its harmonic spectrum, by frozen waves, found no imaginary mode at its own wavevectors."]}, "run_times": {"this_property": ["Drawing of randomly displaced supercells: 1 s on 4 vCPUs (AMD EPYC).", "r²SCAN single point, 44 runs: from 18 s (48 atoms, 36 k-points) to 99 s (80 atoms, 4×4×4 k-mesh) on 16 vCPUs (AMD EPYC), summing to 27 min.", "phono3py and FourPhonon, phonon Boltzmann transport with three-phonon scattering and randomly sampled four-phonon processes, after a fit of force constants to given forces (16 atoms, 343 three-phonon q-points): 50 s on 16 vCPUs (AMD EPYC).", "Together these used 7.5 vCPU-hours."]}}